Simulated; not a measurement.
{"formula": "Y7In3C2", "space_group": "Cmmm", "property": "relaxed structure and formation energy", "method": {"name": "r²SCAN", "program": "dft", "known_error": "On alloys and other crystals with few anions or none in our tests, it missed measured formation enthalpies by 0.05 eV per atom and volumes by 1.5% on average. Its competing phases and elements may have used any of our builds. Put on one zero, their energies agreed within 0.13 meV per atom in nine of ten, but about one magnetic run in fifty ended in another state."}, "notes": ["A learned potential took the relaxation's first steps, and DFT finished it. No distortion of lower symmetry was looked for, except any that an order of spins or orbitals brings, so the crystal may be unstable against one.", "The hull is built from a list of measured and predicted phases of these elements, in the same method. Most of those were relaxed by a learned potential and then loosely by DFT, which in a few left the potential's cell as it was.", "In our tests the cohesive energies of 22 transition metals missed by 0.4 eV per atom on average, and a compound carries its elements' errors in proportion.", "The states at the Fermi level are averaged over about 0.1 eV.", "A label such as Y1 counts that element's sites, in the structure's order.", "Our list of phases has no other structure of this formula, so none was compared."], "values": {"formation_energy_eV_per_atom": -0.635, "energy_above_hull_meV_per_atom": 44, "cohesive_energy_eV_per_atom": 4.91, "band_gap_eV": 0.0, "states_at_fermi_level_per_eV_per_atom": 0.6, "unenhanced_sommerfeld_coefficient_mJ_per_K2_per_mol_of_atoms": 1.42, "density_g_per_cm3": 5.65, "volume_Å3_per_atom": 24.27, "magnetic_order": "none", "dimensions_of_bonding": 3, "is_polar": false, "nearest_neighbours_Å": {"Y–C": 2.36, "Y–In": 3.36}, "neighbours": {"Y1, Y3 and Y4": "2 C at 2.44 to 2.49 Å (175 to 180° apart), 8 Y at 3.41 to 3.50 Å and 4 In at 3.36 to 3.48 Å", "Y2": "1 C at 2.36 Å, 6 Y (2 at 3.42, 2 at 3.44 and 2 at 3.47 Å) and 6 In (2 at 3.46 and 4 at 3.47 Å)", "In1": "12 Y (4 at 3.43, 4 at 3.47 and 4 at 3.48 Å) [cuboctahedron]", "In2": "10 Y at 3.36 to 3.47 Å and 2 In at 3.53 Å [cuboctahedron]", "C": "6 Y at 2.36 to 2.49 Å [CY₆ octahedron]"}, "lowest_mixture_of_other_formulas": [{"formula": "Y3InC", "space_group": "Pm-3m", "share_of_atoms": 0.833, "formation_energy_eV_per_atom": -0.691, "structure_is_from": "the Materials Project"}, {"formula": "YIn", "space_group": "Cmcm", "share_of_atoms": 0.167, "formation_energy_eV_per_atom": -0.621, "structure_is_by_analogy": true}], "energy_above_that_mixture_meV_per_atom": 44}, "structure": {"cell": {"a": 4.936, "b": 24.179, "c": 4.881}, "sites": [["Y", "2a", 0, 0, 0], ["Y", "4i", 0, 0.2006, 0], ["Y", "4i", 0, 0.3975, 0], ["Y", "4j", 0, 0.0987, 0.5], ["In", "2c", 0.5, 0, 0.5], ["In", "4j", 0, 0.3022, 0.5], ["C", "4i", 0, 0.1029, 0]], "relaxed_in": "r²SCAN", "before_relaxation": {"source": "a calculated one, made by putting other elements into a structure from the Materials Project or the Crystallography Open Database and relaxing it with the learned potential PET-OMat", "space_group": "Cmmm", "cell": {"a": 4.909, "b": 24.302, "c": 4.891}, "sites": [["Y", "2a", 0, 0, 0], ["Y", "4i", 0, 0.2002, 0], ["Y", "4i", 0, 0.3981, 0], ["Y", "4j", 0, 0.0985, 0.5], ["In", "2c", 0.5, 0, 0.5], ["In", "4j", 0, 0.3016, 0.5], ["C", "4i", 0, 0.103, 0]]}}, "notes_on_the_results": {"notes": ["The formation energy is relative to hcp Y (ferromagnetic in r²SCAN, unlike the real metal; the moments lower that metal by about 40 meV per Y atom), tetragonal In and graphite.", "The YIn in the mixture lies 17 meV per atom below a measured form, which is in space group Pm-3m (COD 1539397).", "No lower state came from starting with parallel or opposed spins. The relaxation ended with a net 0.26 μB in its cell of 12 atoms, which counts as only a trace, so the final run had no spin."]}, "run_times": {"relaxation_and_ground_state": ["r²SCAN single point, 14 runs (12 atoms): from 7 s (100 k-points, light settings) to 78 s (100 k-points, spin-polarised, light settings) on 4 vCPUs, summing to 7.5 min.", "r²SCAN relaxation, 2 runs (12 atoms, 128 k-points, spin-polarised, 6 steps): 32 to 71 s each on 16 vCPUs.", "r²SCAN single point with band energies (12 atoms, 168 k-points, bands at 150 k-points): 8 s on 16 vCPUs (AMD EPYC).", "Together these used 59 vCPU-minutes."]}}